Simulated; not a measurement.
{"fragment": "Si", "formula": "Si", "covered_by": "Si*, 12 in the cell, or 8.8 a nm²", "face": "C54-TiSi₂(111)", "about": "Part of a network of reactions for the thermal atomic layer deposition of TiSi2 on itself. The slab was cut from the crystal at rev-vdW-DF2's lattice (a = 4.805, b = 8.267, c = 8.541 Å), and is 6.9 Å thick, with its lowest 42% of atoms held and Si outermost. In rev-vdW-DF2 it had the lowest surface energy of 26 endings of 9 low-index faces that aren't polar, each in its smallest cell, at chemical potentials midway between those of the film's equilibria with its two neighbouring solids. In rev-vdW-DF2's tests of this slab with Cl, CO and an adatom, a finer k-mesh than the energies' moved an energy of adsorption by up to 0.01 eV (1.1%), a wider cell (where the site was the same) by 0.006 eV (0.5%), and more held layers by 0.04 eV (3.5%), where the percentages are of those energies' mean size. The film is taken to be this form of the crystal, though it may grow in another, or be amorphous.", "method": "Plane-wave PAW DFT in our DFT code. rev-vdW-DF2 made the structures and vibrations, from starts that learned potentials proposed, and r²SCAN+rVV10, optB88-vdW and RPBE are single points on those structures. optB88-vdW is close kin to rev-vdW-DF2, so their agreement shows little. RPBE has no dispersion, so it binds large fragments too weakly, to the slab and to each other. A star marks what is adsorbed. Energies are electronic, with no zero-point energy unless they say so. PET-MAD ran with D3 dispersion. The slab is Ti24Si48, with its lowest 30 atoms held, in a cell of 1.36 nm² by 22.5 Å, with a dipole correction. Its k-mesh is 2×2 shifted for structures and 3×3 for energies, which are extrapolated from a Gaussian smearing of 0.2 eV. Each energy had a search for lower electronic states. rev-vdW-DF2's also tested for a magnet, and the other methods have spin only where it found one. In a bond or a structure the slab's atoms are marked (s) and the layer's (l), and z is from the slab's highest atom under the layer alone. Atoms count as bonded within 1.22 times the sum of their covalent radii plus 0.1 Å, and hollows of different stacking aren't told apart. Wavenumbers are with the slab held still, so by the reduced mass the stretch of a bond to one of its atoms is too low, by up to about half where that atom is much the lighter. The layer is held still too, so the stretch of a heavy atom's bond to one of its light atoms can be several times too low. The layer serves as the surface. Its atoms stay near their places in the lowest arrangement found in which all touch the slab, and none of the slab's moves by over about 1.8 Å. Each energy is taken against that layer alone. Whatever the equation names is added to the whole layer. Whether such a layer would form, or last at a process's temperature, isn't tested here.", "the_layer_alone_in_rev-vdW-DF2": {"copies_by_their_bonds": {"Si to 4 Si and 2 Ti": 6, "Si to 2 Si and 1 Ti": 6}, "contacts_of_bonding_length_between_copies": {"Si–Si": 12}, "it_rebuilds_the_face": "It moves atoms of the slab by up to about 1.2 Å."}, "known_errors": ["Against 9 binding energies of H, O and small molecules on Ru, Rh and Ir, derived from measurements, the mean absolute error was 0.33 eV (29% of the mean size) in rev-vdW-DF2, 0.49 (43%) in r²SCAN+rVV10, 0.33 (29%) in optB88-vdW and 0.29 (25%) in RPBE. In rev-vdW-DF2, all of them were too strong. RPBE's error is mostly that of NH₃ and two alkanes, which it binds too weakly or not at all. In rev-vdW-DF2, 7 differences between them of over 0.2 eV (0.61 on average) were 25% off, and 100% had the right sign. So rev-vdW-DF2 missed our pass mark (0.2 eV and 25%, with differences under 50% off and 85% right in sign). Trends between faces are barely tested. No measured case had a halogen, a precursor or a large ligand, or was on Mo or a compound.", "No measured case had B, Si, P, a bare cluster or a C–C scission, and the error in an energy of formation grows with each atom.", "That check is of clean faces. Among spectators only two values were checked, water's binding among O on Ru and CO's barrier to burning among O on Rh (with 0.44 of a layer, against the measured 0.5), and the mean absolute error was 0.18 eV (20% of the mean size) in rev-vdW-DF2, 0.33 (37%) in r²SCAN+rVV10, 0.18 (21%) in optB88-vdW and 0.27 (30%) in RPBE. These are too few for a pass.", "A lower arrangement may exist. A fragment that is no step's reactant has seldom had such a start.", "Of 161 random states and tops on covered faces, a search twice as long from another seed found one lower by over 0.1 eV for 29 (18%), by 1.12 eV at most, and only a higher one for 25. It found one for 1 of the 2 that had none.", "In 14 random cases with no spin in the narrower cells, VASP's r²SCAN+rVV10 gave the saddles' heights over their two ends within 0.008 eV of this program's on average (1.0% of their mean size), and 0.04 eV at worst."], "search": "The learned potential PET-MAD relaxed 32 starts. Another learned potential relaxed the lowest again, with more starts. DFT relaxed 4 of the proposed structures.", "reaction": "SiH4(g) → Si* + 2 H2(g)", "its_energy_eV": {"covered": {"rev-vdW-DF2": 0.36, "r²SCAN+rVV10": 0.58, "optB88-vdW": 0.58, "RPBE": 0.62, "range": "0.26 eV, 49% of their mean size (0.22 eV without RPBE)", "signs": "agree"}, "clean": {"rev-vdW-DF2": 0.04, "r²SCAN+rVV10": 0.12, "optB88-vdW": 0.15, "RPBE": 0.25}}, "rise_from_the_clean_face_eV": {"rev-vdW-DF2": 0.33, "r²SCAN+rVV10": 0.46, "optB88-vdW": 0.43, "RPBE": 0.37, "range": "0.13 eV, 33% of their mean size (0.13 eV without RPBE)", "signs": "agree"}, "in_rev-vdW-DF2": {"bonded": "Si to 4 Si and 1 Ti", "bonded_on_the_clean_face": "Si to 3 Si and 2 Ti", "bonds_to_the_slab_Å": {"Si1–Si(s)": [2.53, 2.7], "Si1–Si(l)": [2.55, 2.58], "Si1–Ti(s)": [2.78]}, "bader_charge_e": 0.03, "work_function_eV": {"the_layer_alone": 5.03, "with_it": 4.96}, "wavenumbers_cm-1": "144 189 204", "structure_Å": "Si1 0.00 0.00 1.28; Ti(s) -0.81 0.82 -1.25; Si(s) 1.22 -0.63 -1.04; Si(s) -1.67 -1.44 0.05; Si(l) 2.10 -1.50 1.17; Si(l) -0.96 2.36 1.18"}, "notes_on_the_results": {"doubts": ["Si* on the clean face moves an atom of the slab by 0.77 Å, so it doesn't simply lie on the face as that was cut."]}, "run_times": ["a search for a fragment's layers with the learned potential PET-MAD (102 atoms): 2,171 s on 16 vCPUs (AMD EPYC).", "anneals by molecular dynamics, and relaxations with a learned potential, and not DFT (84 atoms): 143 s on one shared H100.", "relaxations with a learned potential, and not DFT, 2 runs (84 to 85 atoms): 1 to 6 s each on one shared H100.", "rev-vdW-DF2 relaxation of a slab in our DFT code, 6 runs (84 to 85 atoms): 62 to 176 s each on 16 vCPUs (AMD EPYC, Intel Xeon).", "rev-vdW-DF2 single point on a slab in our DFT code, with a search for lower electronic states, 4 runs (84 to 85 atoms): 39 to 296 s each on 16 vCPUs (AMD EPYC, Intel Xeon).", "a search for a fragment's poses with the learned potential PET-MAD (85 atoms): 73 s on 16 vCPUs (AMD EPYC).", "r²SCAN+rVV10 single point on a slab in our DFT code, with a search for lower electronic states, 2 runs (84 to 85 atoms): 120 to 268 s each on 16 vCPUs (AMD EPYC, Intel Xeon).", "optB88-vdW single point on a slab in our DFT code, with a search for lower electronic states, 2 runs (84 to 85 atoms): 49 to 67 s each on 16 vCPUs (AMD EPYC, Intel Xeon).", "RPBE single point on a slab in our DFT code, with a search for lower electronic states, 2 runs (84 to 85 atoms): 39 to 72 s each on 16 vCPUs (AMD EPYC, Intel Xeon).", "rev-vdW-DF2 force constants of an adsorbate by finite differences in our DFT code (85 atoms): 195 s on 16 vCPUs (Intel Xeon)."]}